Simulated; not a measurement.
{"formula": "La6AuS5", "space_group": "C2/m", "property": "relaxed structure and formation energy", "method": {"name": "r²SCAN+rVV10", "program": "dft"}, "notes": ["A learned potential took the relaxation's first steps, and DFT finished it. No distortion of lower symmetry was looked for, except any that an order of spins or orbitals brings, so the crystal may be unstable against one.", "The values with spin–orbit coupling rest on a further run, with no atom moved. All the others leave it out.", "The hull is built from a list of measured and predicted phases of these elements, in the same method. Most of those were relaxed by a learned potential and then loosely by DFT, which in a few left the potential's cell as it was.", "In our tests the cohesive energies of 22 transition metals missed by 0.4 eV per atom on average, and a compound carries its elements' errors in proportion.", "The states at the Fermi level are averaged over about 0.1 eV.", "A label such as La1 counts that element's sites, in the structure's order.", "The formation energy is relative to double hcp La, fcc Au and orthorhombic S₈.", "Our list of phases has no other structure of this formula, so none was compared."], "structure": {"cell": {"a": 7.264, "b": 12.578, "c": 7.247, "beta": 109.46}, "sites": [["La", "4i", 0.2564, 0, 0.745], ["La", "8j", 0.2443, 0.3289, 0.7453], ["Au", "2a", 0, 0, 0], ["S", "2d", 0, 0.5, 0.5], ["S", "4g", 0, 0.3337, 0], ["S", "4h", 0, 0.1651, 0.5]], "relaxed_in": "r²SCAN+rVV10", "before_relaxation": {"source": "a calculated one from the Alexandria database", "space_group": "C2/m", "cell": {"a": 7.284, "b": 12.612, "c": 7.264, "beta": 109.51}, "sites": [["La", "4i", 0.2583, 0, 0.7432], ["La", "8j", 0.2425, 0.3275, 0.7436], ["Au", "2a", 0, 0, 0], ["S", "2d", 0, 0.5, 0.5], ["S", "4g", 0, 0.3337, 0], ["S", "4h", 0, 0.1642, 0.5]]}}, "values": {"formation_energy_eV_per_atom": -2.171, "energy_above_hull_meV_per_atom": 29, "cohesive_energy_eV_per_atom": 5.89, "band_gap_eV": 0.0, "states_at_fermi_level_per_eV_per_atom": 0.54, "unenhanced_sommerfeld_coefficient_mJ_per_K2_per_mol_of_atoms": 1.27, "density_g_per_cm3": 6.33, "volume_Å3_per_atom": 26.01, "magnetic_order": "none", "formation_energy_with_spin_orbit_eV_per_atom": -2.18, "band_gap_with_spin_orbit_eV": 0.0, "states_at_fermi_level_with_spin_orbit_per_eV_per_atom": 0.53, "dimensions_of_bonding": 3, "is_polar": false, "nearest_neighbours_Å": {"La–S": 2.89, "La–Au": 3.03}, "neighbours": {"La1": "5 S (1 at 2.89, 2 at 2.95 and 2 at 2.96 Å) and 1 Au at 3.03 Å", "La2": "5 S (1 at 2.91, 2 at 2.96 and 2 at 2.97 Å) and 1 Au at 3.03 Å", "Au": "6 La at 3.03 Å [octahedron]", "S1": "6 La (2 at 2.89 and 4 at 2.97 Å)", "S2": "6 La at 2.96 Å", "S3": "6 La (2 at 2.91, 2 at 2.95 and 2 at 2.97 Å)"}, "lowest_mixture_of_other_formulas": [{"formula": "LaS", "space_group": "Fm-3m", "share_of_atoms": 0.833, "formation_energy_eV_per_atom": -2.466, "structure_is_from": "the Materials Project"}, {"formula": "LaAu", "space_group": "Cmcm", "share_of_atoms": 0.167, "formation_energy_eV_per_atom": -0.87, "structure_is_from": "the Materials Project"}], "energy_above_that_mixture_meV_per_atom": 29}, "notes_on_the_results": {"notes": ["Through its 5 S, each La shares edges with 8 La, and corners with 9 La (La–S–La 93 to 180°). That count leaves out Au.", "The relaxed crystal is itself among the listed phases, one from Alexandria.", "No lower state came from starting with parallel spins."], "on_the_method": {"known_error": "On compounds with a large volume per atom in our tests, it missed measured formation enthalpies by 0.06 eV per atom and volumes by 1.7% on average. Its competing phases and elements may have used any of our builds. Put on one zero, their energies agreed within 0.13 meV per atom in nine of ten, but about one magnetic run in fifty ended in another state."}}, "run_times": {"relaxation_and_ground_state": ["The learned potential PET-MAD, first guess at the structure, which DFT may not use (12 atoms): 14 s on 4 vCPUs (AMD EPYC).", "r²SCAN+rVV10 single point (12 atoms, 36 k-points, spin-polarised): 21 s on 4 vCPUs (AMD EPYC).", "r²SCAN+rVV10 single point, 4 runs (12 atoms): from 6 s (5×5×5 k-mesh, light settings) to 15 s (288 k-points) on 16 vCPUs (AMD EPYC), summing to 46 s.", "r²SCAN+rVV10 relaxation (12 atoms, 5×5×5 k-mesh, 5 steps): 16 s on 16 vCPUs (AMD EPYC).", "r²SCAN+rVV10 single point with band energies (12 atoms, 160 k-points, bands at 241 k-points): 22 s on 16 vCPUs (AMD EPYC).", "r²SCAN+rVV10 single point with density of states (12 atoms, 4×4×4 k-mesh, 8×8×8 k-mesh for the density of states): 16 s on 16 vCPUs (AMD EPYC).", "r²SCAN+rVV10+SOC single point with density of states (12 atoms, 4×4×4 k-mesh, 8×8×8 k-mesh for the density of states): 57 s on 16 vCPUs (AMD EPYC).", "Together these used 44 vCPU-minutes."]}}